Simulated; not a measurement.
{"series": "Single H atoms in oxygen vacancies in amorphous In–Ga–Zn oxide (In:Ga:Zn = 1:2:1)", "what_changes": "the site, named by the metals about the O that was taken out", "about": "These values are gathered from the members' own records, and the series may have further members that aren't given here. A pair of members is compared in the methods that have both. The methods disagree on it if two put it in opposite orders, each by more than any stated margin, and it's otherwise too close to tell if one is within that margin. Signs are counted likewise. A percentage is null where the mean size is within the margin. Agreement between methods doesn't show that they're right.", "quantities": [{"quantity": "the level (+1/−1) from the conduction edge, in eV", "methods_and_checks": ["Plane-wave PAW DFT, in periodic amorphous cells of about 72 metal atoms that a learned potential quenched and r²SCAN relaxed. r²SCAN found the structures, and the hybrids are single points there. DD-PBE0 has 1/ε∞ of exact exchange, and HISS is a double range-separated hybrid. \"HSE06, relaxed\" is no single point, but has each structure converged again in HSE06. At each charge DFT relaxed starting structures about the site, and for a full shell that stayed there a learned potential proposed more. The lowest form at the site was taken, which needn't be the lowest in the cell. Where hops were searched, it then settled, step by step, into any lower minimum that it reaches with its electrons kept, either over less than 0.2 eV or, if that minimum is no hop away, by a way no higher than its lowest hop. Values are for the settled form unless they say otherwise. Only forms with the H on metal were searched, and a hydroxyl beside trapped electrons may lie lower. Further electrons count as the defect's if a metal within 4.2 Å of the H has a good share of them, so their trap may be a new bond beside it. Some starts at −1 moved metals or an O by 1 to 3 Å to make room for one, and how fast such a form arises is unknown. The learned potential followed up only the first round of those starts, and only where that gave a new or lower form. A formation energy has the Fermi level at the conduction edge, counts O from ½O₂ and H from ½H₂ at rest, and has Kumagai and Oba's correction for a charge's images. A level (q/q′) is the Fermi level at which those charges tie. Levels are counted from the same method's conduction edge in the perfect cell, with its atoms at rest, so a negative one is in the gap and a positive one in the band. A site that has no such form, as one that traps nothing, has no value. From each method's conduction edge, 29 levels lay on average 0.57 eV higher in r²SCAN than in the RPA with G₀W₀'s edge, and 0.40 higher in HSE06 (19 and 14% of G₀W₀'s gap). DD-PBE0's and HISS's differed from the RPA's by 2 and 5% of it (root mean squares), though their gaps are 17% wider. In a larger sample r²SCAN's offset from the RPA was about 60% greater in Ga₂O₃ than in In-rich films, and HSE06's 35% (from seven and eight levels), so both probably understate a fall in levels with Ga. Shallow forms may ionise in a larger cell, and are commonest in films with little Ga. We found no measured thermodynamic level or formation energy of this defect in an amorphous film, so those and their trends with composition are unchecked. In crystalline ZnO, r²SCAN makes H on an O site a shallow donor, as is observed. Five of hydrogen's harmonic wavenumbers in crystalline ZnO and In₂O₃ were 5.3% from measured ones in r²SCAN (root mean square, with the stretches' anharmonicity taken out), which just misses our bar of 5%. This defect's two were 8% low and 5% high. HSE06's gap of amorphous InGaZnO₄ is 21% under measured ones, and DD-PBE0's and HISS's are 8 to 9% over."], "members": [{"member": "cell 1, site 132 (InGa2Zn)", "r²SCAN": 0.51, "HSE06": 0.26, "DD-PBE0": -0.2, "HISS": -0.15, "HSE06, relaxed": 0.22}, {"member": "cell 1, site 136 (Ga3)", "r²SCAN": 1.03, "HSE06": 0.84, "DD-PBE0": 0.4, "HISS": 0.51, "HSE06, relaxed": 0.8}, {"member": "cell 1, site 142 (InGa2)", "r²SCAN": 0.6, "HSE06": 0.33, "DD-PBE0": -0.13, "HISS": -0.05, "HSE06, relaxed": 0.29}, {"member": "cell 2, site 126 (In2Ga)", "r²SCAN": 0.42, "HSE06": 0.22, "DD-PBE0": -0.22, "HISS": -0.08, "HSE06, relaxed": 0.18}, {"member": "cell 2, site 80 (InGa2)", "r²SCAN": 0.85, "HSE06": 0.68, "DD-PBE0": 0.27, "HISS": 0.52, "HSE06, relaxed": 0.62}, {"member": "cell 2, site 98 (InGaZn)", "note": "Its trapped form is shallow in r²SCAN.", "r²SCAN": 0.86, "HSE06": 0.63, "DD-PBE0": 0.19, "HISS": 0.24, "HSE06, relaxed": 0.6}, {"member": "cell 3, site 106 (InGa2Zn)", "r²SCAN": 0.66, "HSE06": 0.43, "DD-PBE0": 0.01, "HISS": 0.22, "HSE06, relaxed": 0.39}, {"member": "cell 3, site 118 (InGaZn)", "r²SCAN": 0.73, "HSE06": 0.52, "DD-PBE0": 0.11, "HISS": 0.28, "HSE06, relaxed": 0.49}, {"member": "cell 3, site 150 (InGa2Zn)", "note": "Its trapped form is shallow in r²SCAN.", "r²SCAN": 1.08, "HSE06": 0.88, "DD-PBE0": 0.45, "HISS": 0.56, "HSE06, relaxed": 0.83}, {"member": "cell 4, site 139 (Ga3)", "r²SCAN": 0.54, "HSE06": 0.31, "DD-PBE0": -0.12, "HISS": 0.02, "HSE06, relaxed": 0.27}, {"member": "cell 4, site 81 (In3Ga)", "note": "Its trapped form is shallow in r²SCAN.", "r²SCAN": 0.71, "HSE06": 0.53, "DD-PBE0": 0.1, "HISS": 0.27, "HSE06, relaxed": 0.5}, {"member": "cell 4, site 90 (GaZn3)", "note": "Its trapped form is shallow in r²SCAN.", "r²SCAN": 1.03, "HSE06": 0.86, "DD-PBE0": 0.45, "HISS": 0.64, "HSE06, relaxed": 0.82}, {"member": "cell 5, site 151 (InGa2)", "r²SCAN": -0.33, "HSE06": -0.57, "DD-PBE0": -1.0, "HISS": -0.88, "HSE06, relaxed": -0.59}, {"member": "cell 5, site 157 (In2GaZn)", "r²SCAN": 0.73, "HSE06": 0.51, "DD-PBE0": 0.09, "HISS": 0.26, "HSE06, relaxed": 0.47}, {"member": "cell 5, site 163 (InGaZn)", "note": "Its defect led to a lower form of the cell.", "r²SCAN": 0.46, "HSE06": 0.23, "DD-PBE0": -0.19, "HISS": -0.04, "HSE06, relaxed": 0.21}, {"member": "cell 6, site 119 (InGa2)", "r²SCAN": 0.81, "HSE06": 0.69, "DD-PBE0": 0.29, "HISS": 0.52, "HSE06, relaxed": 0.65}, {"member": "cell 6, site 138 (InGa2)", "note": "Its trapped form is shallow in r²SCAN.", "r²SCAN": 0.86, "HSE06": 0.66, "DD-PBE0": 0.25, "HISS": 0.43, "HSE06, relaxed": 0.62}, {"member": "cell 6, site 161 (InGaZn)", "note": "Its trapped form is shallow in r²SCAN.", "r²SCAN": 0.81, "HSE06": 0.63, "DD-PBE0": 0.21, "HISS": 0.35, "HSE06, relaxed": 0.59}, {"member": "cell 7, site 159 (Ga2Zn)", "note": "Its trapped form is shallow in r²SCAN.", "r²SCAN": 1.04, "HSE06": 0.87, "DD-PBE0": 0.45, "HISS": 0.58, "HSE06, relaxed": 0.84}, {"member": "cell 7, site 89 (In2Ga)", "r²SCAN": 0.74, "HSE06": 0.51, "DD-PBE0": 0.09, "HISS": 0.22, "HSE06, relaxed": 0.49}, {"member": "cell 7, site 97 (InGa2)", "r²SCAN": 0.84, "HSE06": 0.6, "DD-PBE0": 0.16, "HISS": 0.25, "HSE06, relaxed": 0.56}, {"member": "cell 8, site 113 (Ga2Zn)", "r²SCAN": 0.92, "HSE06": 0.69, "DD-PBE0": 0.24, "HISS": 0.3, "HSE06, relaxed": 0.67}, {"member": "cell 8, site 122 (InGa2)", "r²SCAN": 0.33, "HSE06": 0.13, "DD-PBE0": -0.3, "HISS": -0.17}, {"member": "cell 8, site 91 (InZn2)", "r²SCAN": 0.39, "HSE06": 0.12, "DD-PBE0": -0.31, "HISS": -0.18, "HSE06, relaxed": 0.09}], "agreement": {"margin": 0.05, "all methods": {"on_each_member's_sign": {"agree": 16, "disagree": 7, "too_close_to_tell": 1}, "on_each_pair's_order": {"agree": 212, "disagree": 5, "too_close_to_tell": 59}}, "HSE06 against r²SCAN": {"on_each_member's_sign": {"agree": 24, "disagree": 0}, "on_each_pair's_order": {"agree": 238, "disagree": 0, "too_close_to_tell": 38}, "mean_difference": -0.211, "mean_absolute_difference_as_percent_of_the_mean_size": 29.3, "mean_absolute_difference_in_changes_between_members_as_percent_of_their_mean_size": 12.3}, "DD-PBE0 against r²SCAN": {"on_each_member's_sign": {"agree": 16, "disagree": 7, "too_close_to_tell": 1}, "on_each_pair's_order": {"agree": 235, "disagree": 0, "too_close_to_tell": 41}, "mean_difference": -0.639, "mean_absolute_difference_as_percent_of_the_mean_size": 88.7, "mean_absolute_difference_in_changes_between_members_as_percent_of_their_mean_size": 16.5}, "HISS against r²SCAN": {"on_each_member's_sign": {"agree": 17, "disagree": 4, "too_close_to_tell": 3}, "on_each_pair's_order": {"agree": 213, "disagree": 5, "too_close_to_tell": 58}, "mean_difference": -0.5, "mean_absolute_difference_as_percent_of_the_mean_size": 69.4, "mean_absolute_difference_in_changes_between_members_as_percent_of_their_mean_size": 32.7}, "HSE06, relaxed against r²SCAN": {"on_each_member's_sign": {"agree": 23, "disagree": 0}, "on_each_pair's_order": {"agree": 216, "disagree": 0, "too_close_to_tell": 37}, "mean_difference": -0.247, "mean_absolute_difference_as_percent_of_the_mean_size": 33.5, "mean_absolute_difference_in_changes_between_members_as_percent_of_their_mean_size": 12.2}}}, {"quantity": "the level (+1/−1) from the conduction edge once each charge has made the most downhill of its lowest few hops, if any, in eV", "methods_and_checks": ["Plane-wave PAW DFT, in periodic amorphous cells of about 72 metal atoms that a learned potential quenched and r²SCAN relaxed. r²SCAN found the structures, and the hybrids are single points there. DD-PBE0 has 1/ε∞ of exact exchange, and HISS is a double range-separated hybrid. \"HSE06, relaxed\" is no single point, but has each structure converged again in HSE06. At each charge DFT relaxed starting structures about the site, and for a full shell that stayed there a learned potential proposed more. The lowest form at the site was taken, which needn't be the lowest in the cell. Where hops were searched, it then settled, step by step, into any lower minimum that it reaches with its electrons kept, either over less than 0.2 eV or, if that minimum is no hop away, by a way no higher than its lowest hop. Values are for the settled form unless they say otherwise. Only forms with the H on metal were searched, and a hydroxyl beside trapped electrons may lie lower. Further electrons count as the defect's if a metal within 4.2 Å of the H has a good share of them, so their trap may be a new bond beside it. Some starts at −1 moved metals or an O by 1 to 3 Å to make room for one, and how fast such a form arises is unknown. The learned potential followed up only the first round of those starts, and only where that gave a new or lower form. A formation energy has the Fermi level at the conduction edge, counts O from ½O₂ and H from ½H₂ at rest, and has Kumagai and Oba's correction for a charge's images. A level (q/q′) is the Fermi level at which those charges tie. Levels are counted from the same method's conduction edge in the perfect cell, with its atoms at rest, so a negative one is in the gap and a positive one in the band. A site that has no such form, as one that traps nothing, has no value. From each method's conduction edge, 29 levels lay on average 0.57 eV higher in r²SCAN than in the RPA with G₀W₀'s edge, and 0.40 higher in HSE06 (19 and 14% of G₀W₀'s gap). DD-PBE0's and HISS's differed from the RPA's by 2 and 5% of it (root mean squares), though their gaps are 17% wider. In a larger sample r²SCAN's offset from the RPA was about 60% greater in Ga₂O₃ than in In-rich films, and HSE06's 35% (from seven and eight levels), so both probably understate a fall in levels with Ga. Shallow forms may ionise in a larger cell, and are commonest in films with little Ga. We found no measured thermodynamic level or formation energy of this defect in an amorphous film, so those and their trends with composition are unchecked. In crystalline ZnO, r²SCAN makes H on an O site a shallow donor, as is observed. Five of hydrogen's harmonic wavenumbers in crystalline ZnO and In₂O₃ were 5.3% from measured ones in r²SCAN (root mean square, with the stretches' anharmonicity taken out), which just misses our bar of 5%. This defect's two were 8% low and 5% high. HSE06's gap of amorphous InGaZnO₄ is 21% under measured ones, and DD-PBE0's and HISS's are 8 to 9% over."], "members": [{"member": "cell 1, site 132 (InGa2Zn)", "r²SCAN": 0.76, "HSE06": 0.55, "DD-PBE0": 0.11, "HISS": 0.2, "HSE06, relaxed": 0.52}, {"member": "cell 1, site 136 (Ga3)", "r²SCAN": 1.03, "HSE06": 0.84, "DD-PBE0": 0.4, "HISS": 0.51, "HSE06, relaxed": 0.8}, {"member": "cell 1, site 142 (InGa2)", "r²SCAN": 0.6, "HSE06": 0.33, "DD-PBE0": -0.13, "HISS": -0.05, "HSE06, relaxed": 0.29}, {"member": "cell 2, site 126 (In2Ga)", "r²SCAN": 0.82, "HSE06": 0.63, "DD-PBE0": 0.19, "HISS": 0.29, "HSE06, relaxed": 0.59}, {"member": "cell 2, site 80 (InGa2)", "r²SCAN": 1.11, "HSE06": 0.98, "DD-PBE0": 0.55, "HISS": 0.73, "HSE06, relaxed": 0.92}, {"member": "cell 2, site 98 (InGaZn)", "note": "Its trapped form is shallow in r²SCAN.", "r²SCAN": 0.86, "HSE06": 0.63, "DD-PBE0": 0.19, "HISS": 0.24, "HSE06, relaxed": 0.6}, {"member": "cell 3, site 106 (InGa2Zn)", "r²SCAN": 0.71, "HSE06": 0.52, "DD-PBE0": 0.1, "HISS": 0.26, "HSE06, relaxed": 0.48}, {"member": "cell 3, site 118 (InGaZn)", "r²SCAN": 0.73, "HSE06": 0.52, "DD-PBE0": 0.11, "HISS": 0.28, "HSE06, relaxed": 0.49}, {"member": "cell 3, site 150 (InGa2Zn)", "note": "Its trapped form is shallow in r²SCAN.", "r²SCAN": 1.28, "HSE06": 1.14, "DD-PBE0": 0.7, "HISS": 0.83, "HSE06, relaxed": 1.11}, {"member": "cell 4, site 139 (Ga3)", "r²SCAN": 0.73, "HSE06": 0.55, "DD-PBE0": 0.11, "HISS": 0.22, "HSE06, relaxed": 0.52}, {"member": "cell 4, site 81 (In3Ga)", "note": "Its trapped form is shallow in r²SCAN.", "r²SCAN": 0.79, "HSE06": 0.61, "DD-PBE0": 0.15, "HISS": 0.23, "HSE06, relaxed": 0.59}, {"member": "cell 4, site 90 (GaZn3)", "note": "Its trapped form is shallow in r²SCAN.", "r²SCAN": 1.03, "HSE06": 0.86, "DD-PBE0": 0.45, "HISS": 0.64, "HSE06, relaxed": 0.82}, {"member": "cell 5, site 151 (InGa2)", "r²SCAN": -0.09, "HSE06": -0.26, "DD-PBE0": -0.7, "HISS": -0.6, "HSE06, relaxed": -0.29}, {"member": "cell 5, site 157 (In2GaZn)", "r²SCAN": 0.73, "HSE06": 0.51, "DD-PBE0": 0.09, "HISS": 0.26, "HSE06, relaxed": 0.47}, {"member": "cell 5, site 163 (InGaZn)", "note": "Its defect led to a lower form of the cell.", "r²SCAN": 0.46, "HSE06": 0.23, "DD-PBE0": -0.19, "HISS": -0.04, "HSE06, relaxed": 0.21}, {"member": "cell 6, site 119 (InGa2)", "r²SCAN": 0.81, "HSE06": 0.69, "DD-PBE0": 0.29, "HISS": 0.52, "HSE06, relaxed": 0.65}, {"member": "cell 6, site 138 (InGa2)", "note": "Its trapped form is shallow in r²SCAN.", "r²SCAN": 1.1, "HSE06": 0.9, "DD-PBE0": 0.49, "HISS": 0.65, "HSE06, relaxed": 0.86}, {"member": "cell 6, site 161 (InGaZn)", "note": "Its trapped form is shallow in r²SCAN.", "r²SCAN": 0.81, "HSE06": 0.63, "DD-PBE0": 0.21, "HISS": 0.35, "HSE06, relaxed": 0.59}, {"member": "cell 7, site 159 (Ga2Zn)", "note": "Its trapped form is shallow in r²SCAN.", "r²SCAN": 1.04, "HSE06": 0.87, "DD-PBE0": 0.45, "HISS": 0.58, "HSE06, relaxed": 0.84}, {"member": "cell 7, site 89 (In2Ga)", "r²SCAN": 0.74, "HSE06": 0.51, "DD-PBE0": 0.09, "HISS": 0.22, "HSE06, relaxed": 0.49}, {"member": "cell 7, site 97 (InGa2)", "r²SCAN": 0.84, "HSE06": 0.6, "DD-PBE0": 0.16, "HISS": 0.25, "HSE06, relaxed": 0.56}, {"member": "cell 8, site 113 (Ga2Zn)", "r²SCAN": 0.98, "HSE06": 0.82, "DD-PBE0": 0.37, "HISS": 0.44, "HSE06, relaxed": 0.8}, {"member": "cell 8, site 122 (InGa2)", "r²SCAN": 0.33, "HSE06": 0.13, "DD-PBE0": -0.3, "HISS": -0.17}, {"member": "cell 8, site 91 (InZn2)", "r²SCAN": 0.62, "HSE06": 0.4, "DD-PBE0": -0.06, "HISS": -0.01, "HSE06, relaxed": 0.37}], "agreement": {"margin": 0.05, "all methods": {"on_each_member's_sign": {"agree": 20, "disagree": 4}, "on_each_pair's_order": {"agree": 209, "disagree": 1, "too_close_to_tell": 66}}, "HSE06 against r²SCAN": {"on_each_member's_sign": {"agree": 24, "disagree": 0}, "on_each_pair's_order": {"agree": 230, "disagree": 0, "too_close_to_tell": 46}, "mean_difference": -0.193, "mean_absolute_difference_as_percent_of_the_mean_size": 24.4, "mean_absolute_difference_in_changes_between_members_as_percent_of_their_mean_size": 13.7}, "DD-PBE0 against r²SCAN": {"on_each_member's_sign": {"agree": 20, "disagree": 4}, "on_each_pair's_order": {"agree": 227, "disagree": 0, "too_close_to_tell": 49}, "mean_difference": -0.625, "mean_absolute_difference_as_percent_of_the_mean_size": 78.9, "mean_absolute_difference_in_changes_between_members_as_percent_of_their_mean_size": 16.1}, "HISS against r²SCAN": {"on_each_member's_sign": {"agree": 20, "disagree": 1, "too_close_to_tell": 3}, "on_each_pair's_order": {"agree": 211, "disagree": 1, "too_close_to_tell": 64}, "mean_difference": -0.5, "mean_absolute_difference_as_percent_of_the_mean_size": 63.1, "mean_absolute_difference_in_changes_between_members_as_percent_of_their_mean_size": 30.9}, "HSE06, relaxed against r²SCAN": {"on_each_member's_sign": {"agree": 23, "disagree": 0}, "on_each_pair's_order": {"agree": 207, "disagree": 0, "too_close_to_tell": 46}, "mean_difference": -0.227, "mean_absolute_difference_as_percent_of_the_mean_size": 27.9, "mean_absolute_difference_in_changes_between_members_as_percent_of_their_mean_size": 14.5}}}, {"quantity": "the formation energy at charge +1, in eV", "methods_and_checks": ["Plane-wave PAW DFT, in periodic amorphous cells of about 72 metal atoms that a learned potential quenched and r²SCAN relaxed. r²SCAN found the structures, and the hybrids are single points there. DD-PBE0 has 1/ε∞ of exact exchange, and HISS is a double range-separated hybrid. \"HSE06, relaxed\" is no single point, but has each structure converged again in HSE06. At each charge DFT relaxed starting structures about the site, and for a full shell that stayed there a learned potential proposed more. The lowest form at the site was taken, which needn't be the lowest in the cell. Where hops were searched, it then settled, step by step, into any lower minimum that it reaches with its electrons kept, either over less than 0.2 eV or, if that minimum is no hop away, by a way no higher than its lowest hop. Values are for the settled form unless they say otherwise. Only forms with the H on metal were searched, and a hydroxyl beside trapped electrons may lie lower. Further electrons count as the defect's if a metal within 4.2 Å of the H has a good share of them, so their trap may be a new bond beside it. Some starts at −1 moved metals or an O by 1 to 3 Å to make room for one, and how fast such a form arises is unknown. The learned potential followed up only the first round of those starts, and only where that gave a new or lower form. A formation energy has the Fermi level at the conduction edge, counts O from ½O₂ and H from ½H₂ at rest, and has Kumagai and Oba's correction for a charge's images. A level (q/q′) is the Fermi level at which those charges tie. Levels are counted from the same method's conduction edge in the perfect cell, with its atoms at rest, so a negative one is in the gap and a positive one in the band. A site that has no such form, as one that traps nothing, has no value. From each method's conduction edge, 29 levels lay on average 0.57 eV higher in r²SCAN than in the RPA with G₀W₀'s edge, and 0.40 higher in HSE06 (19 and 14% of G₀W₀'s gap). DD-PBE0's and HISS's differed from the RPA's by 2 and 5% of it (root mean squares), though their gaps are 17% wider. In a larger sample r²SCAN's offset from the RPA was about 60% greater in Ga₂O₃ than in In-rich films, and HSE06's 35% (from seven and eight levels), so both probably understate a fall in levels with Ga. Shallow forms may ionise in a larger cell, and are commonest in films with little Ga. We found no measured thermodynamic level or formation energy of this defect in an amorphous film, so those and their trends with composition are unchecked. In crystalline ZnO, r²SCAN makes H on an O site a shallow donor, as is observed. Five of hydrogen's harmonic wavenumbers in crystalline ZnO and In₂O₃ were 5.3% from measured ones in r²SCAN (root mean square, with the stretches' anharmonicity taken out), which just misses our bar of 5%. This defect's two were 8% low and 5% high. HSE06's gap of amorphous InGaZnO₄ is 21% under measured ones, and DD-PBE0's and HISS's are 8 to 9% over."], "members": [{"member": "cell 1, site 132 (InGa2Zn)", "r²SCAN": 3.27, "HSE06": 3.32, "DD-PBE0": 3.8, "HISS": 3.94, "HSE06, relaxed": 3.35}, {"member": "cell 1, site 136 (Ga3)", "r²SCAN": 3.27, "HSE06": 3.32, "DD-PBE0": 3.79, "HISS": 3.89, "HSE06, relaxed": 3.36}, {"member": "cell 1, site 142 (InGa2)", "r²SCAN": 3.2, "HSE06": 3.34, "DD-PBE0": 3.84, "HISS": 4.08, "HSE06, relaxed": 3.36}, {"member": "cell 2, site 126 (In2Ga)", "r²SCAN": 3.48, "HSE06": 3.57, "DD-PBE0": 4.05, "HISS": 4.25, "HSE06, relaxed": 3.61}, {"member": "cell 2, site 80 (InGa2)", "r²SCAN": 3.35, "HSE06": 3.29, "DD-PBE0": 3.71, "HISS": 3.55, "HSE06, relaxed": 3.34}, {"member": "cell 2, site 98 (InGaZn)", "r²SCAN": 2.39, "HSE06": 2.53, "DD-PBE0": 3.03, "HISS": 3.23, "HSE06, relaxed": 2.55}, {"member": "cell 3, site 106 (InGa2Zn)", "r²SCAN": 3.32, "HSE06": 3.42, "DD-PBE0": 3.9, "HISS": 4.06, "HSE06, relaxed": 3.45}, {"member": "cell 3, site 118 (InGaZn)", "r²SCAN": 3.21, "HSE06": 3.22, "DD-PBE0": 3.66, "HISS": 3.73, "HSE06, relaxed": 3.25}, {"member": "cell 3, site 150 (InGa2Zn)", "r²SCAN": 3.18, "HSE06": 3.27, "DD-PBE0": 3.77, "HISS": 4.03, "HSE06, relaxed": 3.29}, {"member": "cell 4, site 139 (Ga3)", "r²SCAN": 3.37, "HSE06": 3.47, "DD-PBE0": 3.93, "HISS": 4.0, "HSE06, relaxed": 3.51}, {"member": "cell 4, site 81 (In3Ga)", "r²SCAN": 3.15, "HSE06": 3.08, "DD-PBE0": 3.56, "HISS": 3.7, "HSE06, relaxed": 3.11}, {"member": "cell 4, site 90 (GaZn3)", "r²SCAN": 2.36, "HSE06": 2.54, "DD-PBE0": 3.07, "HISS": 3.38, "HSE06, relaxed": 2.59}, {"member": "cell 5, site 151 (InGa2)", "r²SCAN": 3.93, "HSE06": 4.08, "DD-PBE0": 4.58, "HISS": 4.77, "HSE06, relaxed": 4.1}, {"member": "cell 5, site 157 (In2GaZn)", "r²SCAN": 3.13, "HSE06": 3.14, "DD-PBE0": 3.58, "HISS": 3.59, "HSE06, relaxed": 3.18}, {"member": "cell 5, site 163 (InGaZn)", "note": "Its defect led to a lower form of the cell.", "r²SCAN": 3.5, "HSE06": 3.57, "DD-PBE0": 4.03, "HISS": 4.12, "HSE06, relaxed": 3.58}, {"member": "cell 6, site 119 (InGa2)", "r²SCAN": 2.98, "HSE06": 2.99, "DD-PBE0": 3.45, "HISS": 3.56, "HSE06, relaxed": 3.01}, {"member": "cell 6, site 138 (InGa2)", "r²SCAN": 3.3, "HSE06": 3.33, "DD-PBE0": 3.79, "HISS": 3.93, "HSE06, relaxed": 3.36}, {"member": "cell 6, site 161 (InGaZn)", "r²SCAN": 2.97, "HSE06": 3.04, "DD-PBE0": 3.51, "HISS": 3.61, "HSE06, relaxed": 3.07}, {"member": "cell 7, site 159 (Ga2Zn)", "r²SCAN": 2.8, "HSE06": 2.81, "DD-PBE0": 3.26, "HISS": 3.33, "HSE06, relaxed": 2.83}, {"member": "cell 7, site 89 (In2Ga)", "r²SCAN": 3.72, "HSE06": 3.79, "DD-PBE0": 4.28, "HISS": 4.48, "HSE06, relaxed": 3.78}, {"member": "cell 7, site 97 (InGa2)", "r²SCAN": 3.12, "HSE06": 3.18, "DD-PBE0": 3.67, "HISS": 3.88, "HSE06, relaxed": 3.21}, {"member": "cell 8, site 113 (Ga2Zn)", "r²SCAN": 3.09, "HSE06": 3.18, "DD-PBE0": 3.68, "HISS": 3.92, "HSE06, relaxed": 3.2}, {"member": "cell 8, site 122 (InGa2)", "r²SCAN": 3.06, "HSE06": 3.11, "DD-PBE0": 3.57, "HISS": 3.62, "HSE06, relaxed": 3.13}, {"member": "cell 8, site 91 (InZn2)", "r²SCAN": 3.09, "HSE06": 3.19, "DD-PBE0": 3.68, "HISS": 3.8, "HSE06, relaxed": 3.22}], "agreement": {"margin": 0.05, "all methods": {"on_each_member's_sign": {"agree": 24, "disagree": 0}, "on_each_pair's_order": {"agree": 205, "disagree": 25, "too_close_to_tell": 46}}, "HSE06 against r²SCAN": {"on_each_member's_sign": {"agree": 24, "disagree": 0}, "on_each_pair's_order": {"agree": 230, "disagree": 2, "too_close_to_tell": 44}, "mean_difference": 0.0642, "mean_absolute_difference_as_percent_of_the_mean_size": 2.4, "mean_absolute_difference_in_changes_between_members_as_percent_of_their_mean_size": 18.6}, "DD-PBE0 against r²SCAN": {"on_each_member's_sign": {"agree": 24, "disagree": 0}, "on_each_pair's_order": {"agree": 225, "disagree": 6, "too_close_to_tell": 45}, "mean_difference": 0.54, "mean_absolute_difference_as_percent_of_the_mean_size": 17.0, "mean_absolute_difference_in_changes_between_members_as_percent_of_their_mean_size": 25.3}, "HISS against r²SCAN": {"on_each_member's_sign": {"agree": 24, "disagree": 0}, "on_each_pair's_order": {"agree": 207, "disagree": 23, "too_close_to_tell": 46}, "mean_difference": 0.675, "mean_absolute_difference_as_percent_of_the_mean_size": 21.3, "mean_absolute_difference_in_changes_between_members_as_percent_of_their_mean_size": 51.2}, "HSE06, relaxed against r²SCAN": {"on_each_member's_sign": {"agree": 24, "disagree": 0}, "on_each_pair's_order": {"agree": 232, "disagree": 2, "too_close_to_tell": 42}, "mean_difference": 0.0917, "mean_absolute_difference_as_percent_of_the_mean_size": 3.0, "mean_absolute_difference_in_changes_between_members_as_percent_of_their_mean_size": 18.7}}}, {"quantity": "the formation energy at charge −1, in eV", "methods_and_checks": ["Plane-wave PAW DFT, in periodic amorphous cells of about 72 metal atoms that a learned potential quenched and r²SCAN relaxed. r²SCAN found the structures, and the hybrids are single points there. DD-PBE0 has 1/ε∞ of exact exchange, and HISS is a double range-separated hybrid. \"HSE06, relaxed\" is no single point, but has each structure converged again in HSE06. At each charge DFT relaxed starting structures about the site, and for a full shell that stayed there a learned potential proposed more. The lowest form at the site was taken, which needn't be the lowest in the cell. Where hops were searched, it then settled, step by step, into any lower minimum that it reaches with its electrons kept, either over less than 0.2 eV or, if that minimum is no hop away, by a way no higher than its lowest hop. Values are for the settled form unless they say otherwise. Only forms with the H on metal were searched, and a hydroxyl beside trapped electrons may lie lower. Further electrons count as the defect's if a metal within 4.2 Å of the H has a good share of them, so their trap may be a new bond beside it. Some starts at −1 moved metals or an O by 1 to 3 Å to make room for one, and how fast such a form arises is unknown. The learned potential followed up only the first round of those starts, and only where that gave a new or lower form. A formation energy has the Fermi level at the conduction edge, counts O from ½O₂ and H from ½H₂ at rest, and has Kumagai and Oba's correction for a charge's images. A level (q/q′) is the Fermi level at which those charges tie. Levels are counted from the same method's conduction edge in the perfect cell, with its atoms at rest, so a negative one is in the gap and a positive one in the band. A site that has no such form, as one that traps nothing, has no value. From each method's conduction edge, 29 levels lay on average 0.57 eV higher in r²SCAN than in the RPA with G₀W₀'s edge, and 0.40 higher in HSE06 (19 and 14% of G₀W₀'s gap). DD-PBE0's and HISS's differed from the RPA's by 2 and 5% of it (root mean squares), though their gaps are 17% wider. In a larger sample r²SCAN's offset from the RPA was about 60% greater in Ga₂O₃ than in In-rich films, and HSE06's 35% (from seven and eight levels), so both probably understate a fall in levels with Ga. Shallow forms may ionise in a larger cell, and are commonest in films with little Ga. We found no measured thermodynamic level or formation energy of this defect in an amorphous film, so those and their trends with composition are unchecked. In crystalline ZnO, r²SCAN makes H on an O site a shallow donor, as is observed. Five of hydrogen's harmonic wavenumbers in crystalline ZnO and In₂O₃ were 5.3% from measured ones in r²SCAN (root mean square, with the stretches' anharmonicity taken out), which just misses our bar of 5%. This defect's two were 8% low and 5% high. HSE06's gap of amorphous InGaZnO₄ is 21% under measured ones, and DD-PBE0's and HISS's are 8 to 9% over."], "members": [{"member": "cell 1, site 132 (InGa2Zn)", "r²SCAN": 4.28, "HSE06": 3.83, "DD-PBE0": 3.41, "HISS": 3.64, "HSE06, relaxed": 3.8}, {"member": "cell 1, site 136 (Ga3)", "r²SCAN": 5.33, "HSE06": 5.0, "DD-PBE0": 4.59, "HISS": 4.9, "HSE06, relaxed": 4.95}, {"member": "cell 1, site 142 (InGa2)", "r²SCAN": 4.4, "HSE06": 3.99, "DD-PBE0": 3.59, "HISS": 3.98, "HSE06, relaxed": 3.94}, {"member": "cell 2, site 126 (In2Ga)", "r²SCAN": 4.32, "HSE06": 4.0, "DD-PBE0": 3.62, "HISS": 4.08, "HSE06, relaxed": 3.96}, {"member": "cell 2, site 80 (InGa2)", "r²SCAN": 5.06, "HSE06": 4.65, "DD-PBE0": 4.25, "HISS": 4.59, "HSE06, relaxed": 4.58}, {"member": "cell 2, site 98 (InGaZn)", "note": "Its trapped form is shallow in r²SCAN.", "r²SCAN": 4.11, "HSE06": 3.8, "DD-PBE0": 3.41, "HISS": 3.71, "HSE06, relaxed": 3.75}, {"member": "cell 3, site 106 (InGa2Zn)", "r²SCAN": 4.65, "HSE06": 4.28, "DD-PBE0": 3.93, "HISS": 4.5, "HSE06, relaxed": 4.23}, {"member": "cell 3, site 118 (InGaZn)", "r²SCAN": 4.67, "HSE06": 4.26, "DD-PBE0": 3.89, "HISS": 4.3, "HSE06, relaxed": 4.23}, {"member": "cell 3, site 150 (InGa2Zn)", "note": "Its trapped form is shallow in r²SCAN.", "r²SCAN": 5.34, "HSE06": 5.03, "DD-PBE0": 4.66, "HISS": 5.15, "HSE06, relaxed": 4.96}, {"member": "cell 4, site 139 (Ga3)", "r²SCAN": 4.45, "HSE06": 4.08, "DD-PBE0": 3.69, "HISS": 4.05, "HSE06, relaxed": 4.05}, {"member": "cell 4, site 81 (In3Ga)", "note": "Its trapped form is shallow in r²SCAN.", "r²SCAN": 4.57, "HSE06": 4.14, "DD-PBE0": 3.75, "HISS": 4.24, "HSE06, relaxed": 4.11}, {"member": "cell 4, site 90 (GaZn3)", "note": "Its trapped form is shallow in r²SCAN.", "r²SCAN": 4.42, "HSE06": 4.27, "DD-PBE0": 3.97, "HISS": 4.67, "HSE06, relaxed": 4.23}, {"member": "cell 5, site 151 (InGa2)", "r²SCAN": 3.27, "HSE06": 2.95, "DD-PBE0": 2.58, "HISS": 3.01, "HSE06, relaxed": 2.92}, {"member": "cell 5, site 157 (In2GaZn)", "r²SCAN": 4.58, "HSE06": 4.15, "DD-PBE0": 3.76, "HISS": 4.1, "HSE06, relaxed": 4.12}, {"member": "cell 5, site 163 (InGaZn)", "note": "Its defect led to a lower form of the cell.", "r²SCAN": 4.43, "HSE06": 4.04, "DD-PBE0": 3.65, "HISS": 4.05, "HSE06, relaxed": 3.99}, {"member": "cell 6, site 119 (InGa2)", "r²SCAN": 4.6, "HSE06": 4.36, "DD-PBE0": 4.02, "HISS": 4.61, "HSE06, relaxed": 4.3}, {"member": "cell 6, site 138 (InGa2)", "note": "Its trapped form is shallow in r²SCAN.", "r²SCAN": 5.02, "HSE06": 4.65, "DD-PBE0": 4.3, "HISS": 4.78, "HSE06, relaxed": 4.6}, {"member": "cell 6, site 161 (InGaZn)", "note": "Its trapped form is shallow in r²SCAN.", "r²SCAN": 4.59, "HSE06": 4.3, "DD-PBE0": 3.93, "HISS": 4.32, "HSE06, relaxed": 4.24}, {"member": "cell 7, site 159 (Ga2Zn)", "note": "Its trapped form is shallow in r²SCAN.", "r²SCAN": 4.88, "HSE06": 4.55, "DD-PBE0": 4.16, "HISS": 4.5, "HSE06, relaxed": 4.5}, {"member": "cell 7, site 89 (In2Ga)", "r²SCAN": 5.2, "HSE06": 4.82, "DD-PBE0": 4.46, "HISS": 4.93, "HSE06, relaxed": 4.77}, {"member": "cell 7, site 97 (InGa2)", "r²SCAN": 4.8, "HSE06": 4.38, "DD-PBE0": 3.98, "HISS": 4.37, "HSE06, relaxed": 4.33}, {"member": "cell 8, site 113 (Ga2Zn)", "r²SCAN": 4.92, "HSE06": 4.57, "DD-PBE0": 4.17, "HISS": 4.53, "HSE06, relaxed": 4.54}, {"member": "cell 8, site 122 (InGa2)", "r²SCAN": 3.71, "HSE06": 3.37, "DD-PBE0": 2.97, "HISS": 3.29}, {"member": "cell 8, site 91 (InZn2)", "r²SCAN": 3.86, "HSE06": 3.44, "DD-PBE0": 3.05, "HISS": 3.45, "HSE06, relaxed": 3.41}], "agreement": {"margin": 0.05, "all methods": {"on_each_member's_sign": {"agree": 24, "disagree": 0}, "on_each_pair's_order": {"agree": 228, "disagree": 17, "too_close_to_tell": 31}}, "HSE06 against r²SCAN": {"on_each_member's_sign": {"agree": 24, "disagree": 0}, "on_each_pair's_order": {"agree": 246, "disagree": 3, "too_close_to_tell": 27}, "mean_difference": -0.356, "mean_absolute_difference_as_percent_of_the_mean_size": 7.8, "mean_absolute_difference_in_changes_between_members_as_percent_of_their_mean_size": 13.4}, "DD-PBE0 against r²SCAN": {"on_each_member's_sign": {"agree": 24, "disagree": 0}, "on_each_pair's_order": {"agree": 242, "disagree": 4, "too_close_to_tell": 30}, "mean_difference": -0.736, "mean_absolute_difference_as_percent_of_the_mean_size": 16.1, "mean_absolute_difference_in_changes_between_members_as_percent_of_their_mean_size": 16.8}, "HISS against r²SCAN": {"on_each_member's_sign": {"agree": 24, "disagree": 0}, "on_each_pair's_order": {"agree": 230, "disagree": 17, "too_close_to_tell": 29}, "mean_difference": -0.321, "mean_absolute_difference_as_percent_of_the_mean_size": 7.5, "mean_absolute_difference_in_changes_between_members_as_percent_of_their_mean_size": 32.8}, "HSE06, relaxed against r²SCAN": {"on_each_member's_sign": {"agree": 23, "disagree": 0}, "on_each_pair's_order": {"agree": 222, "disagree": 3, "too_close_to_tell": 28}, "mean_difference": -0.402, "mean_absolute_difference_as_percent_of_the_mean_size": 8.7, "mean_absolute_difference_in_changes_between_members_as_percent_of_their_mean_size": 13.8}}}, {"quantity": "the energy of filling the same site's vacancy from H₂, from charge 0 to +1, for each H and with electrons at the conduction edge, in eV", "methods_and_checks": ["Plane-wave PAW DFT, in periodic amorphous cells of about 72 metal atoms that a learned potential quenched and r²SCAN relaxed. r²SCAN found the structures, and the hybrids are single points there. DD-PBE0 has 1/ε∞ of exact exchange, and HISS is a double range-separated hybrid. \"HSE06, relaxed\" is no single point, but has each structure converged again in HSE06. At each charge DFT relaxed starting structures about the site, and for a full shell that stayed there a learned potential proposed more. The lowest form at the site was taken, which needn't be the lowest in the cell. Where hops were searched, it then settled, step by step, into any lower minimum that it reaches with its electrons kept, either over less than 0.2 eV or, if that minimum is no hop away, by a way no higher than its lowest hop. Values are for the settled form unless they say otherwise. Only forms with the H on metal were searched, and a hydroxyl beside trapped electrons may lie lower. Further electrons count as the defect's if a metal within 4.2 Å of the H has a good share of them, so their trap may be a new bond beside it. Some starts at −1 moved metals or an O by 1 to 3 Å to make room for one, and how fast such a form arises is unknown. The learned potential followed up only the first round of those starts, and only where that gave a new or lower form. A formation energy has the Fermi level at the conduction edge, counts O from ½O₂ and H from ½H₂ at rest, and has Kumagai and Oba's correction for a charge's images. A level (q/q′) is the Fermi level at which those charges tie. Levels are counted from the same method's conduction edge in the perfect cell, with its atoms at rest, so a negative one is in the gap and a positive one in the band. A site that has no such form, as one that traps nothing, has no value. From each method's conduction edge, 29 levels lay on average 0.57 eV higher in r²SCAN than in the RPA with G₀W₀'s edge, and 0.40 higher in HSE06 (19 and 14% of G₀W₀'s gap). DD-PBE0's and HISS's differed from the RPA's by 2 and 5% of it (root mean squares), though their gaps are 17% wider. In a larger sample r²SCAN's offset from the RPA was about 60% greater in Ga₂O₃ than in In-rich films, and HSE06's 35% (from seven and eight levels), so both probably understate a fall in levels with Ga. Shallow forms may ionise in a larger cell, and are commonest in films with little Ga. We found no measured thermodynamic level or formation energy of this defect in an amorphous film, so those and their trends with composition are unchecked. In crystalline ZnO, r²SCAN makes H on an O site a shallow donor, as is observed. Five of hydrogen's harmonic wavenumbers in crystalline ZnO and In₂O₃ were 5.3% from measured ones in r²SCAN (root mean square, with the stretches' anharmonicity taken out), which just misses our bar of 5%. This defect's two were 8% low and 5% high. HSE06's gap of amorphous InGaZnO₄ is 21% under measured ones, and DD-PBE0's and HISS's are 8 to 9% over."], "members": [{"member": "cell 1, site 132 (InGa2Zn)", "r²SCAN": -0.13, "HSE06": 0.16, "DD-PBE0": 0.58, "HISS": 0.42, "HSE06, relaxed": 0.19}, {"member": "cell 1, site 136 (Ga3)", "r²SCAN": -0.82, "HSE06": -0.62, "DD-PBE0": -0.23, "HISS": -0.46, "HSE06, relaxed": -0.59}, {"member": "cell 1, site 142 (InGa2)", "r²SCAN": -0.44, "HSE06": -0.17, "DD-PBE0": 0.23, "HISS": 0.01, "HSE06, relaxed": -0.13}, {"member": "cell 2, site 80 (InGa2)", "r²SCAN": -0.29, "HSE06": -0.1, "DD-PBE0": 0.29, "HISS": -0.06, "HSE06, relaxed": -0.06}, {"member": "cell 3, site 106 (InGa2Zn)", "r²SCAN": -0.47, "HSE06": -0.21, "DD-PBE0": 0.19, "HISS": -0.05, "HSE06, relaxed": -0.17}, {"member": "cell 3, site 118 (InGaZn)", "r²SCAN": -0.85, "HSE06": -0.69, "DD-PBE0": -0.34, "HISS": -0.67, "HSE06, relaxed": -0.66}, {"member": "cell 3, site 150 (InGa2Zn)", "r²SCAN": -0.54, "HSE06": -0.25, "DD-PBE0": 0.16, "HISS": 0.04, "HSE06, relaxed": -0.23}, {"member": "cell 4, site 139 (Ga3)", "r²SCAN": -0.12, "HSE06": 0.2, "DD-PBE0": 0.61, "HISS": 0.45, "HSE06, relaxed": 0.23}, {"member": "cell 4, site 81 (In3Ga)", "r²SCAN": -0.5, "HSE06": -0.34, "DD-PBE0": 0.04, "HISS": -0.23, "HSE06, relaxed": -0.26}, {"member": "cell 4, site 90 (GaZn3)", "r²SCAN": -1.22, "HSE06": -0.92, "DD-PBE0": -0.5, "HISS": -0.64, "HSE06, relaxed": -0.86}, {"member": "cell 5, site 151 (InGa2)", "r²SCAN": 0.03, "HSE06": 0.37, "DD-PBE0": 0.81, "HISS": 0.68, "HSE06, relaxed": 0.39}, {"member": "cell 5, site 157 (In2GaZn)", "r²SCAN": -0.65, "HSE06": -0.41, "DD-PBE0": -0.03, "HISS": -0.31, "HSE06, relaxed": -0.38}, {"member": "cell 6, site 119 (InGa2)", "r²SCAN": -0.54, "HSE06": -0.31, "DD-PBE0": 0.08, "HISS": -0.15, "HSE06, relaxed": -0.27}, {"member": "cell 6, site 138 (InGa2)", "r²SCAN": -0.52, "HSE06": -0.27, "DD-PBE0": 0.15, "HISS": -0.01, "HSE06, relaxed": -0.23}, {"member": "cell 6, site 161 (InGaZn)", "r²SCAN": -0.58, "HSE06": -0.35, "DD-PBE0": 0.06, "HISS": -0.13, "HSE06, relaxed": -0.32}, {"member": "cell 7, site 159 (Ga2Zn)", "r²SCAN": -0.79, "HSE06": -0.57, "DD-PBE0": -0.16, "HISS": -0.32, "HSE06, relaxed": -0.54}, {"member": "cell 7, site 89 (In2Ga)", "r²SCAN": -0.4, "HSE06": -0.15, "DD-PBE0": 0.25, "HISS": 0.07, "HSE06, relaxed": -0.14}, {"member": "cell 7, site 97 (InGa2)", "r²SCAN": -1.12, "HSE06": -0.85, "DD-PBE0": -0.46, "HISS": -0.63, "HSE06, relaxed": -0.82}, {"member": "cell 8, site 122 (InGa2)", "r²SCAN": -0.84, "HSE06": -0.6, "DD-PBE0": -0.21, "HISS": -0.41, "HSE06, relaxed": -0.56}, {"member": "cell 8, site 91 (InZn2)", "r²SCAN": -0.2, "HSE06": 0.12, "DD-PBE0": 0.55, "HISS": 0.38, "HSE06, relaxed": 0.15}], "agreement": {"margin": 0.05, "all methods": {"on_each_member's_sign": {"agree": 6, "disagree": 11, "too_close_to_tell": 3}, "on_each_pair's_order": {"agree": 156, "disagree": 5, "too_close_to_tell": 29}}, "HSE06 against r²SCAN": {"on_each_member's_sign": {"agree": 16, "disagree": 3, "too_close_to_tell": 1}, "on_each_pair's_order": {"agree": 168, "disagree": 0, "too_close_to_tell": 22}, "mean_difference": 0.252, "mean_absolute_difference_as_percent_of_the_mean_size": 45.5, "mean_absolute_difference_in_changes_between_members_as_percent_of_their_mean_size": 15.7}, "DD-PBE0 against r²SCAN": {"on_each_member's_sign": {"agree": 6, "disagree": 11, "too_close_to_tell": 3}, "on_each_pair's_order": {"agree": 167, "disagree": 0, "too_close_to_tell": 23}, "mean_difference": 0.653, "mean_absolute_difference_as_percent_of_the_mean_size": 118.2, "mean_absolute_difference_in_changes_between_members_as_percent_of_their_mean_size": 20.9}, "HISS against r²SCAN": {"on_each_member's_sign": {"agree": 11, "disagree": 4, "too_close_to_tell": 5}, "on_each_pair's_order": {"agree": 157, "disagree": 5, "too_close_to_tell": 28}, "mean_difference": 0.449, "mean_absolute_difference_as_percent_of_the_mean_size": 81.2, "mean_absolute_difference_in_changes_between_members_as_percent_of_their_mean_size": 38.4}, "HSE06, relaxed against r²SCAN": {"on_each_member's_sign": {"agree": 16, "disagree": 3, "too_close_to_tell": 1}, "on_each_pair's_order": {"agree": 169, "disagree": 0, "too_close_to_tell": 21}, "mean_difference": 0.286, "mean_absolute_difference_as_percent_of_the_mean_size": 51.9, "mean_absolute_difference_in_changes_between_members_as_percent_of_their_mean_size": 14.7}}}, {"quantity": "the energy of filling the same site's vacancy from H₂, from charge +2 to +1, for each H and with electrons at the conduction edge, in eV", "methods_and_checks": ["Plane-wave PAW DFT, in periodic amorphous cells of about 72 metal atoms that a learned potential quenched and r²SCAN relaxed. r²SCAN found the structures, and the hybrids are single points there. DD-PBE0 has 1/ε∞ of exact exchange, and HISS is a double range-separated hybrid. \"HSE06, relaxed\" is no single point, but has each structure converged again in HSE06. At each charge DFT relaxed starting structures about the site, and for a full shell that stayed there a learned potential proposed more. The lowest form at the site was taken, which needn't be the lowest in the cell. Where hops were searched, it then settled, step by step, into any lower minimum that it reaches with its electrons kept, either over less than 0.2 eV or, if that minimum is no hop away, by a way no higher than its lowest hop. Values are for the settled form unless they say otherwise. Only forms with the H on metal were searched, and a hydroxyl beside trapped electrons may lie lower. Further electrons count as the defect's if a metal within 4.2 Å of the H has a good share of them, so their trap may be a new bond beside it. Some starts at −1 moved metals or an O by 1 to 3 Å to make room for one, and how fast such a form arises is unknown. The learned potential followed up only the first round of those starts, and only where that gave a new or lower form. A formation energy has the Fermi level at the conduction edge, counts O from ½O₂ and H from ½H₂ at rest, and has Kumagai and Oba's correction for a charge's images. A level (q/q′) is the Fermi level at which those charges tie. Levels are counted from the same method's conduction edge in the perfect cell, with its atoms at rest, so a negative one is in the gap and a positive one in the band. A site that has no such form, as one that traps nothing, has no value. From each method's conduction edge, 29 levels lay on average 0.57 eV higher in r²SCAN than in the RPA with G₀W₀'s edge, and 0.40 higher in HSE06 (19 and 14% of G₀W₀'s gap). DD-PBE0's and HISS's differed from the RPA's by 2 and 5% of it (root mean squares), though their gaps are 17% wider. In a larger sample r²SCAN's offset from the RPA was about 60% greater in Ga₂O₃ than in In-rich films, and HSE06's 35% (from seven and eight levels), so both probably understate a fall in levels with Ga. Shallow forms may ionise in a larger cell, and are commonest in films with little Ga. We found no measured thermodynamic level or formation energy of this defect in an amorphous film, so those and their trends with composition are unchecked. In crystalline ZnO, r²SCAN makes H on an O site a shallow donor, as is observed. Five of hydrogen's harmonic wavenumbers in crystalline ZnO and In₂O₃ were 5.3% from measured ones in r²SCAN (root mean square, with the stretches' anharmonicity taken out), which just misses our bar of 5%. This defect's two were 8% low and 5% high. HSE06's gap of amorphous InGaZnO₄ is 21% under measured ones, and DD-PBE0's and HISS's are 8 to 9% over."], "members": [{"member": "cell 1, site 132 (InGa2Zn)", "r²SCAN": -0.36, "HSE06": -0.57, "DD-PBE0": -1.05, "HISS": -1.07, "HSE06, relaxed": -0.6}, {"member": "cell 1, site 136 (Ga3)", "r²SCAN": 0.06, "HSE06": -0.11, "DD-PBE0": -0.58, "HISS": -0.52, "HSE06, relaxed": -0.15}, {"member": "cell 1, site 142 (InGa2)", "r²SCAN": 0.28, "HSE06": 0.05, "DD-PBE0": -0.43, "HISS": -0.37, "HSE06, relaxed": 0.06}, {"member": "cell 2, site 80 (InGa2)", "r²SCAN": 0.18, "HSE06": 0.02, "DD-PBE0": -0.43, "HISS": -0.34, "HSE06, relaxed": -0.01}, {"member": "cell 3, site 106 (InGa2Zn)", "r²SCAN": -1.21, "HSE06": -1.5, "DD-PBE0": -2.0, "HISS": -2.12, "HSE06, relaxed": -1.52}, {"member": "cell 3, site 118 (InGaZn)", "r²SCAN": -0.57, "HSE06": -0.77, "DD-PBE0": -1.23, "HISS": -1.21, "HSE06, relaxed": -0.8}, {"member": "cell 3, site 150 (InGa2Zn)", "r²SCAN": -0.5, "HSE06": -0.67, "DD-PBE0": -1.13, "HISS": -1.0, "HSE06, relaxed": -0.71}, {"member": "cell 4, site 139 (Ga3)", "r²SCAN": -0.78, "HSE06": -0.96, "DD-PBE0": -1.43, "HISS": -1.44, "HSE06, relaxed": -0.99}, {"member": "cell 4, site 81 (In3Ga)", "r²SCAN": -0.18, "HSE06": -0.58, "DD-PBE0": -1.11, "HISS": -1.25, "HSE06, relaxed": -0.6}, {"member": "cell 4, site 90 (GaZn3)", "r²SCAN": -0.53, "HSE06": -0.66, "DD-PBE0": -1.09, "HISS": -0.91, "HSE06, relaxed": -0.71}, {"member": "cell 5, site 151 (InGa2)", "r²SCAN": -0.4, "HSE06": -0.59, "DD-PBE0": -1.1, "HISS": -1.14, "HSE06, relaxed": -0.63}, {"member": "cell 5, site 157 (In2GaZn)", "r²SCAN": -1.0, "HSE06": -1.2, "DD-PBE0": -1.68, "HISS": -1.64, "HSE06, relaxed": -1.23}, {"member": "cell 6, site 119 (InGa2)", "r²SCAN": -0.83, "HSE06": -1.04, "DD-PBE0": -1.53, "HISS": -1.57, "HSE06, relaxed": -1.07}, {"member": "cell 6, site 138 (InGa2)", "r²SCAN": -0.1, "HSE06": -0.26, "DD-PBE0": -0.75, "HISS": -0.76, "HSE06, relaxed": -0.29}, {"member": "cell 6, site 161 (InGaZn)", "r²SCAN": -1.32, "HSE06": -1.51, "DD-PBE0": -1.96, "HISS": -1.91, "HSE06, relaxed": -1.55}, {"member": "cell 7, site 159 (Ga2Zn)", "r²SCAN": -0.51, "HSE06": -0.7, "DD-PBE0": -1.19, "HISS": -1.26, "HSE06, relaxed": -0.73}, {"member": "cell 7, site 89 (In2Ga)", "r²SCAN": -1.61, "HSE06": -1.78, "DD-PBE0": -2.25, "HISS": -2.27, "HSE06, relaxed": -1.83}, {"member": "cell 7, site 97 (InGa2)", "r²SCAN": -0.02, "HSE06": -0.14, "DD-PBE0": -0.62, "HISS": -0.61, "HSE06, relaxed": -0.17}, {"member": "cell 8, site 122 (InGa2)", "r²SCAN": -1.22, "HSE06": -1.43, "DD-PBE0": -1.93, "HISS": -2.01}, {"member": "cell 8, site 91 (InZn2)", "r²SCAN": -0.83, "HSE06": -1.02, "DD-PBE0": -1.47, "HISS": -1.39, "HSE06, relaxed": -1.03}], "agreement": {"margin": 0.05, "all methods": {"on_each_member's_sign": {"agree": 16, "disagree": 3, "too_close_to_tell": 1}, "on_each_pair's_order": {"agree": 166, "disagree": 10, "too_close_to_tell": 14}}, "HSE06 against r²SCAN": {"on_each_member's_sign": {"agree": 16, "disagree": 1, "too_close_to_tell": 3}, "on_each_pair's_order": {"agree": 176, "disagree": 0, "too_close_to_tell": 14}, "mean_difference": -0.198, "mean_absolute_difference_as_percent_of_the_mean_size": 31.8, "mean_absolute_difference_in_changes_between_members_as_percent_of_their_mean_size": 9.3}, "DD-PBE0 against r²SCAN": {"on_each_member's_sign": {"agree": 16, "disagree": 3, "too_close_to_tell": 1}, "on_each_pair's_order": {"agree": 169, "disagree": 1, "too_close_to_tell": 20}, "mean_difference": -0.675, "mean_absolute_difference_as_percent_of_the_mean_size": 108.2, "mean_absolute_difference_in_changes_between_members_as_percent_of_their_mean_size": 12.5}, "HISS against r²SCAN": {"on_each_member's_sign": {"agree": 16, "disagree": 3, "too_close_to_tell": 1}, "on_each_pair's_order": {"agree": 167, "disagree": 10, "too_close_to_tell": 13}, "mean_difference": -0.667, "mean_absolute_difference_as_percent_of_the_mean_size": 106.8, "mean_absolute_difference_in_changes_between_members_as_percent_of_their_mean_size": 26.2}, "HSE06, relaxed against r²SCAN": {"on_each_member's_sign": {"agree": 16, "disagree": 1, "too_close_to_tell": 2}, "on_each_pair's_order": {"agree": 159, "disagree": 0, "too_close_to_tell": 12}, "mean_difference": -0.228, "mean_absolute_difference_as_percent_of_the_mean_size": 38.4, "mean_absolute_difference_in_changes_between_members_as_percent_of_their_mean_size": 8.6}}}, {"quantity": "the barrier of the lowest hop found at charge +1 (the O about the H rearrange), in eV", "methods_and_checks": ["Plane-wave PAW DFT, in periodic amorphous cells of about 72 metal atoms that a learned potential quenched and r²SCAN relaxed. r²SCAN found the structures, and the hybrids are single points there. DD-PBE0 has 1/ε∞ of exact exchange, and HISS is a double range-separated hybrid. \"HSE06, relaxed\" is no single point, but has each structure converged again in HSE06. At each charge DFT relaxed starting structures about the site, and for a full shell that stayed there a learned potential proposed more. The lowest form at the site was taken, which needn't be the lowest in the cell. Where hops were searched, it then settled, step by step, into any lower minimum that it reaches with its electrons kept, either over less than 0.2 eV or, if that minimum is no hop away, by a way no higher than its lowest hop. Values are for the settled form unless they say otherwise. Only forms with the H on metal were searched, and a hydroxyl beside trapped electrons may lie lower. Further electrons count as the defect's if a metal within 4.2 Å of the H has a good share of them, so their trap may be a new bond beside it. Some starts at −1 moved metals or an O by 1 to 3 Å to make room for one, and how fast such a form arises is unknown. The learned potential followed up only the first round of those starts, and only where that gave a new or lower form. A hop moves an O or H by over 1.5 Å to another site, or changes what an H is bonded to. It keeps any trapped electrons at every minimum and saddle on its way, and in r²SCAN has a barrier back of at least 0.15 eV. Its barrier is r²SCAN's highest saddle over the start, with no zero-point energy or correction for images. Where it has several, those within 0.1 eV of that one were tested too, and some lower ones, as where its prefactor is large. Its rate adds the waiting time over any of them that lengthens the wait by a quarter or more in some method. An untested one may still be the slowest. A rate is along that one way, and counts no time in any minimum but the start. A hop's end may fall further. A single hop may be undone, so these aren't the activation energies of diffusion. A hop is a site's lowest of its sort in r²SCAN, even where the defect would sooner ionise. A site has no value where none of that sort was converged, and may have none where its search suggests a lower one, so those that have one needn't be typical. Nor has it one in a method in which the hop is shallow, with a filled level at its start or a counted saddle over the conduction edge or within 0.3 eV of it. Against the RPA at the same structures, 36 barriers of defects with H were on average 12% lower in r²SCAN, and 7 to 8% in HSE06 and DD-PBE0, while HISS's scattered by 12%. For 24 of bare vacancies, the root mean square difference was 5% in HSE06 and DD-PBE0, 10% in r²SCAN and 14% in HISS. Converged again in cells eight times as large, in r²SCAN at the lower cutoff, 61 barriers moved by 0.10 eV (root mean square; 12% of their mean), and most where the defect rearranges the film widely. Nine more had saddles whose filled level lay over r²SCAN's conduction edge or within 0.3 eV of it, and at least four of those ionised. Even with their electrons kept at the defect, the nine fell by 25% on average (17% in HSE06 at those structures), and two by over 75%. We found no measured barrier or rate that is known to be this defect's, so these values are unchecked. Models of films' anneals and transistors' drift that were built on like calculations have missed their tests against measurements."], "members": [{"member": "cell 1, site 132 (InGa2Zn)", "r²SCAN": 0.34, "HSE06": 0.36, "DD-PBE0": 0.36, "HISS": 0.35, "HSE06, relaxed": 0.36}, {"member": "cell 2, site 126 (In2Ga)", "r²SCAN": 0.56, "HSE06": 0.58, "DD-PBE0": 0.6, "HISS": 0.64, "HSE06, relaxed": 0.58}], "agreement": {"margin": 0.05, "all methods": {"on_each_member's_sign": {"agree": 2, "disagree": 0}, "on_each_pair's_order": {"agree": 1, "disagree": 0}}, "HSE06 against r²SCAN": {"on_each_member's_sign": {"agree": 2, "disagree": 0}, "on_each_pair's_order": {"agree": 1, "disagree": 0}, "mean_difference": 0.02, "mean_absolute_difference_as_percent_of_the_mean_size": 4.4, "mean_absolute_difference_in_changes_between_members_as_percent_of_their_mean_size": 0.0}, "DD-PBE0 against r²SCAN": {"on_each_member's_sign": {"agree": 2, "disagree": 0}, "on_each_pair's_order": {"agree": 1, "disagree": 0}, "mean_difference": 0.03, "mean_absolute_difference_as_percent_of_the_mean_size": 6.7, "mean_absolute_difference_in_changes_between_members_as_percent_of_their_mean_size": 9.1}, "HISS against r²SCAN": {"on_each_member's_sign": {"agree": 2, "disagree": 0}, "on_each_pair's_order": {"agree": 1, "disagree": 0}, "mean_difference": 0.045, "mean_absolute_difference_as_percent_of_the_mean_size": 10.0, "mean_absolute_difference_in_changes_between_members_as_percent_of_their_mean_size": 31.8}, "HSE06, relaxed against r²SCAN": {"on_each_member's_sign": {"agree": 2, "disagree": 0}, "on_each_pair's_order": {"agree": 1, "disagree": 0}, "mean_difference": 0.02, "mean_absolute_difference_as_percent_of_the_mean_size": 4.4, "mean_absolute_difference_in_changes_between_members_as_percent_of_their_mean_size": 0.0}}}, {"quantity": "the barrier of the lowest hop found at charge +1 (H moves among the metals), in eV", "methods_and_checks": ["Plane-wave PAW DFT, in periodic amorphous cells of about 72 metal atoms that a learned potential quenched and r²SCAN relaxed. r²SCAN found the structures, and the hybrids are single points there. DD-PBE0 has 1/ε∞ of exact exchange, and HISS is a double range-separated hybrid. \"HSE06, relaxed\" is no single point, but has each structure converged again in HSE06. At each charge DFT relaxed starting structures about the site, and for a full shell that stayed there a learned potential proposed more. The lowest form at the site was taken, which needn't be the lowest in the cell. Where hops were searched, it then settled, step by step, into any lower minimum that it reaches with its electrons kept, either over less than 0.2 eV or, if that minimum is no hop away, by a way no higher than its lowest hop. Values are for the settled form unless they say otherwise. Only forms with the H on metal were searched, and a hydroxyl beside trapped electrons may lie lower. Further electrons count as the defect's if a metal within 4.2 Å of the H has a good share of them, so their trap may be a new bond beside it. Some starts at −1 moved metals or an O by 1 to 3 Å to make room for one, and how fast such a form arises is unknown. The learned potential followed up only the first round of those starts, and only where that gave a new or lower form. A hop moves an O or H by over 1.5 Å to another site, or changes what an H is bonded to. It keeps any trapped electrons at every minimum and saddle on its way, and in r²SCAN has a barrier back of at least 0.15 eV. Its barrier is r²SCAN's highest saddle over the start, with no zero-point energy or correction for images. Where it has several, those within 0.1 eV of that one were tested too, and some lower ones, as where its prefactor is large. Its rate adds the waiting time over any of them that lengthens the wait by a quarter or more in some method. An untested one may still be the slowest. A rate is along that one way, and counts no time in any minimum but the start. A hop's end may fall further. A single hop may be undone, so these aren't the activation energies of diffusion. A hop is a site's lowest of its sort in r²SCAN, even where the defect would sooner ionise. A site has no value where none of that sort was converged, and may have none where its search suggests a lower one, so those that have one needn't be typical. Nor has it one in a method in which the hop is shallow, with a filled level at its start or a counted saddle over the conduction edge or within 0.3 eV of it. Against the RPA at the same structures, 36 barriers of defects with H were on average 12% lower in r²SCAN, and 7 to 8% in HSE06 and DD-PBE0, while HISS's scattered by 12%. For 24 of bare vacancies, the root mean square difference was 5% in HSE06 and DD-PBE0, 10% in r²SCAN and 14% in HISS. Converged again in cells eight times as large, in r²SCAN at the lower cutoff, 61 barriers moved by 0.10 eV (root mean square; 12% of their mean), and most where the defect rearranges the film widely. Nine more had saddles whose filled level lay over r²SCAN's conduction edge or within 0.3 eV of it, and at least four of those ionised. Even with their electrons kept at the defect, the nine fell by 25% on average (17% in HSE06 at those structures), and two by over 75%. We found no measured barrier or rate that is known to be this defect's, so these values are unchecked. Models of films' anneals and transistors' drift that were built on like calculations have missed their tests against measurements."], "members": [{"member": "cell 1, site 136 (Ga3)", "note": "In r²SCAN it would probably ionise first.", "r²SCAN": 1.52, "HSE06": 1.65, "DD-PBE0": 1.68, "HISS": 1.8, "HSE06, relaxed": 1.65}, {"member": "cell 1, site 142 (InGa2)", "r²SCAN": 1.01, "HSE06": 1.0, "DD-PBE0": 1.01, "HISS": 1.02, "HSE06, relaxed": 1.01}, {"member": "cell 2, site 98 (InGaZn)", "r²SCAN": 1.67, "HSE06": 1.67, "DD-PBE0": 1.67, "HISS": 1.74, "HSE06, relaxed": 1.67}, {"member": "cell 3, site 106 (InGa2Zn)", "r²SCAN": 2.36, "HSE06": 2.36, "DD-PBE0": 2.35, "HISS": 2.38, "HSE06, relaxed": 2.35}, {"member": "cell 4, site 139 (Ga3)", "r²SCAN": 1.33, "HSE06": 1.36, "DD-PBE0": 1.35, "HISS": 1.4, "HSE06, relaxed": 1.37}, {"member": "cell 4, site 81 (In3Ga)", "r²SCAN": 1.41, "HSE06": 1.46, "DD-PBE0": 1.48, "HISS": 1.57, "HSE06, relaxed": 1.46}, {"member": "cell 5, site 151 (InGa2)", "r²SCAN": 1.14, "HSE06": 1.07, "DD-PBE0": 1.09, "HISS": 1.16, "HSE06, relaxed": 1.08}, {"member": "cell 5, site 157 (In2GaZn)", "r²SCAN": 1.56, "HSE06": 1.62, "DD-PBE0": 1.67, "HISS": 1.81, "HSE06, relaxed": 1.62}, {"member": "cell 5, site 163 (InGaZn)", "note": "Its defect led to a lower form of the cell.", "r²SCAN": 1.96, "HSE06": 1.95, "DD-PBE0": 1.96, "HISS": 2.06, "HSE06, relaxed": 1.96}, {"member": "cell 6, site 119 (InGa2)", "r²SCAN": 1.45, "HSE06": 1.5, "DD-PBE0": 1.54, "HISS": 1.66}, {"member": "cell 6, site 138 (InGa2)", "r²SCAN": 1.48, "HSE06": 1.52, "DD-PBE0": 1.54, "HISS": 1.56, "HSE06, relaxed": 1.53}, {"member": "cell 7, site 159 (Ga2Zn)", "r²SCAN": 2.04, "HSE06": 2.03, "DD-PBE0": 2.03, "HISS": 2.12, "HSE06, relaxed": 2.02}, {"member": "cell 7, site 97 (InGa2)", "r²SCAN": 1.06, "HSE06": 1.09, "DD-PBE0": 1.12, "HISS": 1.22, "HSE06, relaxed": 1.07}, {"member": "cell 8, site 113 (Ga2Zn)", "r²SCAN": 1.16, "HSE06": 1.18, "DD-PBE0": 1.21, "HISS": 1.27, "HSE06, relaxed": 1.19}, {"member": "cell 8, site 122 (InGa2)", "r²SCAN": 2.64, "HSE06": 2.67, "DD-PBE0": 2.69, "HISS": 2.8, "HSE06, relaxed": 2.67}, {"member": "cell 8, site 91 (InZn2)", "r²SCAN": 1.44, "HSE06": 1.46, "DD-PBE0": 1.46, "HISS": 1.51, "HSE06, relaxed": 1.45}], "agreement": {"margin": 0.05, "all methods": {"on_each_member's_sign": {"agree": 16, "disagree": 0}, "on_each_pair's_order": {"agree": 106, "disagree": 3, "too_close_to_tell": 11}}, "HSE06 against r²SCAN": {"on_each_member's_sign": {"agree": 16, "disagree": 0}, "on_each_pair's_order": {"agree": 108, "disagree": 0, "too_close_to_tell": 12}, "mean_difference": 0.0225, "mean_absolute_difference_as_percent_of_the_mean_size": 2.2, "mean_absolute_difference_in_changes_between_members_as_percent_of_their_mean_size": 9.0}, "DD-PBE0 against r²SCAN": {"on_each_member's_sign": {"agree": 16, "disagree": 0}, "on_each_pair's_order": {"agree": 108, "disagree": 0, "too_close_to_tell": 12}, "mean_difference": 0.0388, "mean_absolute_difference_as_percent_of_the_mean_size": 3.0, "mean_absolute_difference_in_changes_between_members_as_percent_of_their_mean_size": 11.8}, "HISS against r²SCAN": {"on_each_member's_sign": {"agree": 16, "disagree": 0}, "on_each_pair's_order": {"agree": 106, "disagree": 3, "too_close_to_tell": 11}, "mean_difference": 0.116, "mean_absolute_difference_as_percent_of_the_mean_size": 7.3, "mean_absolute_difference_in_changes_between_members_as_percent_of_their_mean_size": 18.0}, "HSE06, relaxed against r²SCAN": {"on_each_member's_sign": {"agree": 15, "disagree": 0}, "on_each_pair's_order": {"agree": 96, "disagree": 0, "too_close_to_tell": 9}, "mean_difference": 0.0213, "mean_absolute_difference_as_percent_of_the_mean_size": 2.1, "mean_absolute_difference_in_changes_between_members_as_percent_of_their_mean_size": 8.9}}}, {"quantity": "the barrier of the lowest hop found at charge +1 (from H on metal to a hydroxyl), in eV", "methods_and_checks": ["Plane-wave PAW DFT, in periodic amorphous cells of about 72 metal atoms that a learned potential quenched and r²SCAN relaxed. r²SCAN found the structures, and the hybrids are single points there. DD-PBE0 has 1/ε∞ of exact exchange, and HISS is a double range-separated hybrid. \"HSE06, relaxed\" is no single point, but has each structure converged again in HSE06. At each charge DFT relaxed starting structures about the site, and for a full shell that stayed there a learned potential proposed more. The lowest form at the site was taken, which needn't be the lowest in the cell. Where hops were searched, it then settled, step by step, into any lower minimum that it reaches with its electrons kept, either over less than 0.2 eV or, if that minimum is no hop away, by a way no higher than its lowest hop. Values are for the settled form unless they say otherwise. Only forms with the H on metal were searched, and a hydroxyl beside trapped electrons may lie lower. Further electrons count as the defect's if a metal within 4.2 Å of the H has a good share of them, so their trap may be a new bond beside it. Some starts at −1 moved metals or an O by 1 to 3 Å to make room for one, and how fast such a form arises is unknown. The learned potential followed up only the first round of those starts, and only where that gave a new or lower form. A hop moves an O or H by over 1.5 Å to another site, or changes what an H is bonded to. It keeps any trapped electrons at every minimum and saddle on its way, and in r²SCAN has a barrier back of at least 0.15 eV. Its barrier is r²SCAN's highest saddle over the start, with no zero-point energy or correction for images. Where it has several, those within 0.1 eV of that one were tested too, and some lower ones, as where its prefactor is large. Its rate adds the waiting time over any of them that lengthens the wait by a quarter or more in some method. An untested one may still be the slowest. A rate is along that one way, and counts no time in any minimum but the start. A hop's end may fall further. A single hop may be undone, so these aren't the activation energies of diffusion. A hop is a site's lowest of its sort in r²SCAN, even where the defect would sooner ionise. A site has no value where none of that sort was converged, and may have none where its search suggests a lower one, so those that have one needn't be typical. Nor has it one in a method in which the hop is shallow, with a filled level at its start or a counted saddle over the conduction edge or within 0.3 eV of it. Against the RPA at the same structures, 36 barriers of defects with H were on average 12% lower in r²SCAN, and 7 to 8% in HSE06 and DD-PBE0, while HISS's scattered by 12%. For 24 of bare vacancies, the root mean square difference was 5% in HSE06 and DD-PBE0, 10% in r²SCAN and 14% in HISS. Converged again in cells eight times as large, in r²SCAN at the lower cutoff, 61 barriers moved by 0.10 eV (root mean square; 12% of their mean), and most where the defect rearranges the film widely. Nine more had saddles whose filled level lay over r²SCAN's conduction edge or within 0.3 eV of it, and at least four of those ionised. Even with their electrons kept at the defect, the nine fell by 25% on average (17% in HSE06 at those structures), and two by over 75%. We found no measured barrier or rate that is known to be this defect's, so these values are unchecked. Models of films' anneals and transistors' drift that were built on like calculations have missed their tests against measurements."], "members": [{"member": "cell 1, site 136 (Ga3)", "note": "In r²SCAN it would probably ionise first.", "r²SCAN": 1.81, "HSE06": 1.85, "DD-PBE0": 1.91, "HISS": 2.13, "HSE06, relaxed": 1.85}, {"member": "cell 1, site 142 (InGa2)", "r²SCAN": 0.97, "HSE06": 0.92, "DD-PBE0": 0.94, "HISS": 1.01, "HSE06, relaxed": 0.92}, {"member": "cell 2, site 126 (In2Ga)", "r²SCAN": 1.01, "HSE06": 1.02, "DD-PBE0": 1.08, "HISS": 1.21, "HSE06, relaxed": 1.03}, {"member": "cell 2, site 80 (InGa2)", "note": "In r²SCAN it would probably ionise first.", "r²SCAN": 1.06, "HSE06": 1.09, "DD-PBE0": 1.14, "HISS": 1.32, "HSE06, relaxed": 1.1}, {"member": "cell 2, site 98 (InGaZn)", "r²SCAN": 0.87, "HSE06": 0.94, "DD-PBE0": 1.01, "HISS": 1.19, "HSE06, relaxed": 0.95}, {"member": "cell 3, site 106 (InGa2Zn)", "r²SCAN": 1.27, "HSE06": 1.36, "DD-PBE0": 1.42, "HISS": 1.6, "HSE06, relaxed": 1.36}, {"member": "cell 3, site 118 (InGaZn)", "r²SCAN": 1.41, "HSE06": 1.47, "DD-PBE0": 1.53, "HISS": 1.75, "HSE06, relaxed": 1.47}, {"member": "cell 4, site 139 (Ga3)", "r²SCAN": 0.91, "HSE06": 0.87, "DD-PBE0": 0.9, "HISS": 0.97, "HSE06, relaxed": 0.88}, {"member": "cell 4, site 81 (In3Ga)", "r²SCAN": 0.93, "HSE06": 1.0, "DD-PBE0": 1.05, "HISS": 1.24, "HSE06, relaxed": 1.0}, {"member": "cell 5, site 151 (InGa2)", "r²SCAN": 1.1, "HSE06": 1.16, "DD-PBE0": 1.2, "HISS": 1.34, "HSE06, relaxed": 1.17}, {"member": "cell 5, site 157 (In2GaZn)", "r²SCAN": 1.56, "HSE06": 1.69, "DD-PBE0": 1.78, "HISS": 2.06, "HSE06, relaxed": 1.68}, {"member": "cell 5, site 163 (InGaZn)", "note": "Its defect led to a lower form of the cell.", "r²SCAN": 1.4, "HSE06": 1.48, "DD-PBE0": 1.55, "HISS": 1.73, "HSE06, relaxed": 1.48}, {"member": "cell 6, site 119 (InGa2)", "r²SCAN": 1.26, "HSE06": 1.32, "DD-PBE0": 1.37, "HISS": 1.53, "HSE06, relaxed": 1.31}, {"member": "cell 6, site 138 (InGa2)", "r²SCAN": 1.29, "HSE06": 1.38, "DD-PBE0": 1.43, "HISS": 1.56, "HSE06, relaxed": 1.38}, {"member": "cell 6, site 161 (InGaZn)", "r²SCAN": 1.69, "HSE06": 1.76, "DD-PBE0": 1.81, "HISS": 1.96, "HSE06, relaxed": 1.76}, {"member": "cell 7, site 159 (Ga2Zn)", "r²SCAN": 1.26, "HSE06": 1.33, "DD-PBE0": 1.39, "HISS": 1.59, "HSE06, relaxed": 1.33}, {"member": "cell 7, site 89 (In2Ga)", "r²SCAN": 1.25, "HSE06": 1.32, "DD-PBE0": 1.38, "HISS": 1.58, "HSE06, relaxed": 1.36}, {"member": "cell 7, site 97 (InGa2)", "r²SCAN": 1.38, "HSE06": 1.45, "DD-PBE0": 1.52, "HISS": 1.73, "HSE06, relaxed": 1.44}, {"member": "cell 8, site 113 (Ga2Zn)", "r²SCAN": 0.83, "HSE06": 0.85, "DD-PBE0": 0.88, "HISS": 0.93, "HSE06, relaxed": 0.85}, {"member": "cell 8, site 122 (InGa2)", "r²SCAN": 1.46, "HSE06": 1.6, "DD-PBE0": 1.66, "HISS": 1.9, "HSE06, relaxed": 1.6}, {"member": "cell 8, site 91 (InZn2)", "r²SCAN": 1.14, "HSE06": 1.11, "DD-PBE0": 1.14, "HISS": 1.22, "HSE06, relaxed": 1.11}], "agreement": {"margin": 0.05, "all methods": {"on_each_member's_sign": {"agree": 21, "disagree": 0}, "on_each_pair's_order": {"agree": 177, "disagree": 3, "too_close_to_tell": 30}}, "HSE06 against r²SCAN": {"on_each_member's_sign": {"agree": 21, "disagree": 0}, "on_each_pair's_order": {"agree": 183, "disagree": 0, "too_close_to_tell": 27}, "mean_difference": 0.0529, "mean_absolute_difference_as_percent_of_the_mean_size": 5.2, "mean_absolute_difference_in_changes_between_members_as_percent_of_their_mean_size": 17.3}, "DD-PBE0 against r²SCAN": {"on_each_member's_sign": {"agree": 21, "disagree": 0}, "on_each_pair's_order": {"agree": 181, "disagree": 1, "too_close_to_tell": 28}, "mean_difference": 0.106, "mean_absolute_difference_as_percent_of_the_mean_size": 8.9, "mean_absolute_difference_in_changes_between_members_as_percent_of_their_mean_size": 22.3}, "HISS against r²SCAN": {"on_each_member's_sign": {"agree": 21, "disagree": 0}, "on_each_pair's_order": {"agree": 177, "disagree": 3, "too_close_to_tell": 30}, "mean_difference": 0.271, "mean_absolute_difference_as_percent_of_the_mean_size": 22.0, "mean_absolute_difference_in_changes_between_members_as_percent_of_their_mean_size": 41.8}, "HSE06, relaxed against r²SCAN": {"on_each_member's_sign": {"agree": 21, "disagree": 0}, "on_each_pair's_order": {"agree": 182, "disagree": 0, "too_close_to_tell": 28}, "mean_difference": 0.0557, "mean_absolute_difference_as_percent_of_the_mean_size": 5.4, "mean_absolute_difference_in_changes_between_members_as_percent_of_their_mean_size": 17.5}}}]}